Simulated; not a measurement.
{"formula": "BaN2Br2", "space_group": "P-3m1", "property": "electric field gradients and quadrupole couplings", "method": {"name": "r²SCAN+rVV10", "program": "dft", "known_error": "In our tests on 74 crystals, 83 quadrupole couplings of various elements lay typically 10% from the measured ones, and within 25% four times in five, though small ones can be far off."}, "notes": ["The gradients are for atoms at rest. Vzz is the tensor's principal value of largest size. A coupling is the size of eQVzz/h, for the isotope's tabulated quadrupole moment Q (Stone, IAEA, INDC(NDS)-0833, 2021).", "The remaining notes are on the crystal's structure and ground state.", "The gap in r²SCAN+rVV10 is typically 20 to 30% too narrow, by our tests."], "structure": {"cell": {"a": 5.08, "c": 7.316}, "sites": [["Ba", "1a", 0, 0, 0], ["N", "2c", 0, 0, 0.4253], ["Br", "2d", "1/3", "2/3", 0.1924]], "relaxed_in": "r²SCAN+rVV10", "starting_structure": "a calculated one from the Alexandria database"}, "values": {"sites": {"Ba": {"Vzz_1e21_V_per_m2": 4.31, "asymmetry": 0.0, "isotope": "137Ba", "quadrupole_coupling_size_MHz": 24.6, "highest_NQR_line_MHz": 12.3}, "N": {"Vzz_1e21_V_per_m2": -10.7, "asymmetry": 0.0, "isotope": "14N", "quadrupole_coupling_size_MHz": 5.3, "highest_NQR_line_MHz": 3.97}, "Br": {"Vzz_1e21_V_per_m2": -3.75, "asymmetry": 0.0, "Vzz_axis": "along c", "isotope": "79Br", "quadrupole_coupling_size_MHz": 28.0, "highest_NQR_line_MHz": 14.0}}}, "ground_state": {"method": "r²SCAN+rVV10", "program": "dft", "energy_above_hull_meV_per_atom": 66, "magnetic_order": "none"}, "notes_on_the_results": {"notes": ["By Löwdin's projections, Br's p orbital along the axis of Vzz holds 1.87 electrons, and the two across it 1.81 each on average. These counts move charge from anions to cations, so they compare only between sites with like neighbours, and to about 0.03 electron. In our tests an imbalance of under 0.2 electron followed the gradient poorly."]}, "run_times": {"this_property": ["r²SCAN+rVV10 single point with electric field gradients (5 atoms, 288 k-points): 12 s on 4 vCPUs (Intel Xeon).", "r²SCAN+rVV10 single point (5 atoms, 288 k-points): 12 s on 4 vCPUs (Intel Xeon).", "Together these used 96 vCPU-seconds."]}}